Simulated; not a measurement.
{"formula": "Pr2Co12P7", "space_group": "P-6", "property": "plasma frequency and Fermi velocity", "method": {"name": "r²SCAN", "program": "Our DFT code and BoltzTraP2 26.3.1", "known_error": "In our tests on 28 metals, its plasma frequencies missed the measured ones by 13% in the median and were mostly too high, most of all in the magnets Fe and FeSn, at 1.7 and 2.6 times the measured."}, "notes": ["BoltzTraP2 interpolated the bands from 234 irreducible k-points. The sums over the Fermi surface are at 300 K, without spin–orbit coupling. The plasma frequency is Drude's, unscreened. All electrons are taken to have one mean free path λ, which isn't calculated. Correlations that make electrons heavier are left out.", "These are the figures of the magnetic order that is given, and can change much with that order.", "The remaining notes are on the crystal's structure and ground state.", "Pr is calculated as trivalent, with its 4f electrons held in the core, so their moment and levels are left out. Its PAW file is pslibrary's, regenerated with an added f projector that was set by agreement with VASP.", "r²SCAN puts the magnetic metals Cr, Fe and Co too low in energy beside many of their compounds, so one that has been made can seem unstable, most of all where that element is among its competing phases.", "r²SCAN can give a metal moments that are too large, or that the real one lacks, and can choose the wrong order."], "values": {"plasma_frequency_eV": 1.54, "rms_fermi_velocity_1e5_m_per_s": 1.64, "resistivity_times_mean_free_path_1e-16_ohm_m2": 39.5, "lowest_plasma_frequency_eV": 1.3, "highest_plasma_frequency_eV": 1.95, "resistivity_times_mean_free_path_along_best_axis_1e-16_ohm_m2": 26.7, "resistivity_times_mean_free_path_along_worst_axis_1e-16_ohm_m2": 51.9, "spin_polarisation_of_current_percent": 54}, "structure": {"cell": {"a": 9, "c": 3.699}, "sites": [["Pr", "1a", 0, 0, 0], ["Pr", "1d", "1/3", "2/3", 0.5], ["Co", "3j", 0.0908, 0.3916, 0], ["Co", "3j", 0.3961, 0.2137, 0], ["Co", "3k", 0.0476, 0.7611, 0.5], ["Co", "3k", 0.5519, 0.1266, 0.5], ["P", "1e", "2/3", "1/3", 0], ["P", "3j", 0.0733, 0.6372, 0], ["P", "3k", 0.2697, 0.0417, 0.5]], "relaxed_in": "r²SCAN", "starting_structure": "a calculated one from the Materials Project"}, "ground_state": {"method": "r²SCAN", "program": "our DFT code", "energy_above_hull_meV_per_atom": 12, "magnetic_order_without_4f_moments": "ferromagnetic"}, "notes_on_the_results": {"notes": ["The plasma frequency is 1.30 eV in the ab plane and 1.95 along c, with a root mean square of 1.54.", "The resistivity times λ is 51.9 × 10⁻¹⁶ Ω m² in the ab plane and 26.7 along c, with a harmonic mean of 39.5.", "The mean plasma frequency is 1.35 eV for the majority spin and 0.74 eV for the minority spin, which add in squares. In these sums the two spins have 0.37 and 0.05 states per eV and atom, with root-mean-square velocities of 1.53 and 2.35 × 10⁵ m/s. With one relaxation time, the current's spin polarisation is 54%, in favour of the majority spin."]}, "run_times": {"this_property": ["Our DFT code, r²SCAN single point with band energies, 7 runs (21 atoms, 468 k-points, spin-polarised): from 48 s (bands at 35 k-points) to 2.0 min (bands at 160 k-points) on 16 vCPUs (AMD EPYC), summing to 11 min.", "BoltzTraP2, band interpolation and Boltzmann transport, 3 runs (21 atoms, 17 bands): from 4 s (35 irreducible k-points) to 4 s (234 irreducible k-points) on 4 vCPUs (AMD EPYC), summing to 12 s.", "Together these used 2.9 vCPU-hours."]}}